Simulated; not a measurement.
{"material": "amorphous Ba₀.₆Ca₀.₄O₁ on GaN", "family": "amorphous insulators on GaN and silicon carbide", "design": {"channel": "GaN", "host": "Ba", "guest": "Ca", "share": 0.4, "nitrogen": 0}, "what": "one cell of amorphous Ba₀.₆Ca₀.₄O₁", "formula": "Ba29Ca19O48", "method": "Quenched from the melt with the learned potential PET-MAD, which also gave the vibrations, and relaxed with its cell in r²SCAN (our DFT code). The gap with vibrations is from one snapshot, so its difference from the gap at rest is noisy. A gap is at Γ. It passes over one filled level for every 20 anions, and up to as many empty ones that are spread over fewer than ten atoms. Our DFT code is version 0.2.0, and VASP is version 6.6.1, in our patched build r10. PET-MAD gives forces in two ways, as the gradient of its energy and by a quicker direct prediction, which needn't agree with it. This cell was quenched with the gradient, and the glasses in the method's own check against measurements with the direct forces. The optical permittivity is from r²SCAN in VASP.", "check_against_measurements": {"summary": "Barriers for holes were compared with 18 photoemission values from three groups, mostly of simple oxides on GaN. A change of insulator within one group's values was 0.63 eV off, against 1.03 eV for predicting no change, but among the metal oxides alone it was hardly better than predicting no change. Barriers for electrons failed the same check (1.6 eV off, no better than no change), and oxynitrides, the interface's own dipole and the other properties are unchecked.", "properties": {"barrier for holes": {"bar": "missed, with an error in a change of 0.63 eV, where 0.5 was allowed and predicting no change gives 1.03", "least_change_taken_as_resolved": "0.65 eV"}}, "failed": {"barrier for electrons": "an error in a change of 1.63 eV, against a bar of 0.50 and 1.60 for predicting no change"}}, "known_limit": "Against 12 measured cases on GaN and SiC, ten of this method's conduction edges were within about 0.8 eV, as often high as low. MgO's was about 3 eV too low, and that of an oxide of Al and Ti 1.5 eV too high. So a change in the barrier for electrons between insulators was no better than predicting none.", "caveats": ["By our own rule, a cell is partly crystallised if its cations' strongest Bragg peak is over half a perfect crystal's. Glassy ones have 0.15 to 0.4 of it, and some lie between.", "The hybrid's gaps of these glasses can miss those of real films by about 2 eV either way. Silica's is 9.9 eV against a measured 8.9 (Afanas'ev and Stesmans, 2000), and MgO's barriers on GaN are 2.3 eV for holes and 0.1 for electrons, against a measured 1.2 and 2.8 (Supardan and colleagues, 2019)."], "quench_ps": 13.8, "partly_crystallised": false, "density_g_cm3": 4.486, "optical_permittivity_zz": 3.563, "gap_ev": {"r2scan": 2.511, "hse06": 3.399, "dielectric_dependent_pbe0": 4.369, "dielectric_dependent_pbe0_with_vibrations": 4.187}, "cations": {"Ba": {"anions_around": 4.862, "median_bond_angstrom": 2.658}, "Ca": {"anions_around": 4.684, "median_bond_angstrom": 2.299}}, "largest_force_left_ev_angstrom": 0.025, "structure_from_learned_potential": {"lattice_angstrom": [[12.788, 0.0, 0.0], [0.0, 12.788, 0.0], [0.0, 0.0, 12.788]], "sites_fractional": [["O", 0.8911, 0.7839, 0.1581], ["Ba", 0.5776, 0.5122, 0.6681], ["O", 0.1155, 0.2604, 0.9991], ["Ca", 0.9272, 0.0755, 0.5534], ["Ba", 0.847, 0.5098, 0.7908], ["Ca", 0.6424, 0.6563, 0.4636], ["O", 0.6428, 0.2076, 0.2991], ["Ca", 0.0226, 0.9722, 0.7517], ["O", 0.9802, 0.6495, 0.6762], ["O", 0.2339, 0.3625, 0.2506], ["O", 0.819, 0.0073, 0.1034], ["O", 0.3992, 0.1175, 0.516], ["O", 0.8529, 0.2277, 0.5977], ["Ca", 0.8486, 0.7525, 0.7056], ["Ba", 0.3558, 0.6265, 0.4187], ["Ba", 0.0677, 0.2566, 0.283], ["Ca", 0.3462, 0.5972, 0.9133], ["Ca", 0.0371, 0.7469, 0.258], ["Ba", 0.2132, 0.0352, 0.5486], ["Ca", 0.0308, 0.2862, 0.5709], ["O", 0.9252, 0.6683, 0.3808], ["O", 0.7344, 0.4881, 0.3868], ["Ba", 0.4751, 0.8256, 0.602], ["Ba", 0.937, 0.2397, 0.7985], ["Ba", 0.1406, 0.4611, 0.0565], ["O", 0.2242, 0.0422, 0.3246], ["O", 0.8782, 0.2437, 0.2102], ["O", 0.8349, 0.2218, 0.9577], ["O", 0.0704, 0.1312, 0.6912], ["O", 0.7397, 0.6268, 0.6306], ["Ca", 0.0424, 0.0235, 0.3356], ["O", 0.6231, 0.9561, 0.2516], ["Ba", 0.8161, 0.2942, 0.4018], ["Ba", 0.4959, 0.111, 0.869], ["O", 0.995, 0.3815, 0.4265], ["Ba", 0.899, 0.5378, 0.5224], ["O", 0.1262, 0.8251, 0.0646], ["O", 0.1884, 0.5831, 0.5222], ["Ba", 0.6236, 0.7169, 0.8754], ["Ca", 0.7816, 0.0605, 0.9505], ["Ca", 0.9763, 0.932, 0.0744], ["O", 0.6247, 0.8391, 0.4768], ["O", 0.373, 0.8288, 0.4485], ["O", 0.512, 0.5567, 0.8574], ["Ba", 0.1266, 0.517, 0.3425], ["Ca", 0.2643, 0.7187, 0.1199], ["O", 0.3276, 0.5477, 0.0777], ["O", 0.1659, 0.6018, 0.9023], ["Ba", 0.5727, 0.3996, 0.3556], ["Ba", 0.0992, 0.7637, 0.5533], ["Ba", 0.2367, 0.0311, 0.1204], ["O", 0.69, 0.3818, 0.7898], ["O", 0.3833, 0.76, 0.9518], ["Ca", 0.5515, 0.3965, 0.9029], ["O", 0.0137, 0.5721, 0.1551], ["Ba", 0.5865, 0.0675, 0.4808], ["Ba", 0.5161, 0.6045, 0.1246], ["O", 0.8183, 0.6893, 0.868], ["Ba", 0.4313, 0.2566, 0.6407], ["O", 0.3941, 0.1537, 0.1688], ["Ba", 0.72, 0.2906, 0.0911], ["Ba", 0.8324, 0.8508, 0.4409], ["O", 0.0057, 0.4007, 0.7086], ["O", 0.9609, 0.0156, 0.9117], ["Ba", 0.3292, 0.1973, 0.3442], ["Ba", 0.2273, 0.853, 0.8775], ["Ca", 0.2533, 0.8653, 0.3293], ["Ba", 0.2131, 0.1836, 0.8562], ["Ba", 0.991, 0.6902, 0.9878], ["Ba", 0.473, 0.9011, 0.0481], ["O", 0.5779, 0.3375, 0.5451], ["O", 0.4096, 0.2887, 0.8622], ["O", 0.0482, 0.0616, 0.166], ["Ca", 0.515, 0.83, 0.3226], ["Ba", 0.3696, 0.3331, 0.0884], ["O", 0.4944, 0.6443, 0.558], ["O", 0.0644, 0.1505, 0.4606], ["Ba", 0.1409, 0.5367, 0.7102], ["O", 0.6179, 0.1125, 0.0173], ["O", 0.074, 0.8666, 0.3861], ["O", 0.8601, 0.0367, 0.3964], ["O", 0.9081, 0.9083, 0.6282], ["Ba", 0.8338, 0.5913, 0.2296], ["Ca", 0.9705, 0.1749, 0.0595], ["O", 0.2072, 0.6963, 0.2828], ["O", 0.6207, 0.7672, 0.0564], ["O", 0.5455, 0.6488, 0.3147], ["Ca", 0.7853, 0.0883, 0.2517], ["O", 0.5809, 0.1311, 0.6808], ["O", 0.1705, 0.8954, 0.6912], ["Ca", 0.7349, 0.8615, 0.1464], ["Ca", 0.6936, 0.2621, 0.6628], ["Ca", 0.5563, 0.104, 0.1828], ["O", 0.3158, 0.0279, 0.92], ["O", 0.374, 0.8451, 0.1955], ["O", 0.5571, 0.4096, 0.0835]]}, "structure_after_r2scan": {"lattice_angstrom": [[12.074, 0.209, 0.559], [0.209, 13.485, -0.277], [0.559, -0.277, 12.567]], "sites_fractional": [["O", 0.8728, 0.7892, 0.1545], ["Ba", 0.536, 0.5303, 0.6407], ["O", 0.1465, 0.2519, 0.0301], ["Ca", 0.9199, 0.0999, 0.5793], ["Ba", 0.8411, 0.511, 0.7564], ["Ca", 0.6466, 0.7119, 0.491], ["O", 0.6428, 0.1991, 0.2737], ["Ca", 0.0222, 0.9611, 0.7544], ["O", 0.0038, 0.6349, 0.6161], ["O", 0.3079, 0.3199, 0.2852], ["O", 0.7998, 0.0047, 0.1297], ["O", 0.399, 0.1278, 0.5149], ["O", 0.8588, 0.2576, 0.6143], ["Ca", 0.8658, 0.7389, 0.6853], ["Ba", 0.3718, 0.6619, 0.4211], ["Ba", 0.0998, 0.253, 0.3049], ["Ca", 0.347, 0.6236, 0.9016], ["Ca", 0.995, 0.7277, 0.2673], ["Ba", 0.2293, 0.0322, 0.5325], ["Ca", 0.0396, 0.2926, 0.5893], ["O", 0.84, 0.6962, 0.3832], ["O", 0.7114, 0.4512, 0.3127], ["Ba", 0.4185, 0.8605, 0.6358], ["Ba", 0.9014, 0.2644, 0.8239], ["Ba", 0.1281, 0.4779, 0.0053], ["O", 0.2351, 0.0322, 0.3049], ["O", 0.9027, 0.2683, 0.2323], ["O", 0.8264, 0.1877, 0.9921], ["O", 0.0251, 0.1236, 0.7258], ["O", 0.7396, 0.6258, 0.6213], ["Ca", 0.0446, 0.0335, 0.3483], ["O", 0.5575, 0.9498, 0.2269], ["Ba", 0.8024, 0.3132, 0.4143], ["Ba", 0.4997, 0.0993, 0.8779], ["O", 0.0323, 0.3901, 0.4503], ["Ba", 0.8966, 0.5518, 0.4767], ["O", 0.1592, 0.8443, 0.1133], ["O", 0.3467, 0.4834, 0.5147], ["Ba", 0.6187, 0.7215, 0.8646], ["Ca", 0.8113, 0.0224, 0.9577], ["Ca", 0.9794, 0.9249, 0.1154], ["O", 0.6019, 0.8781, 0.4914], ["O", 0.3228, 0.8517, 0.4549], ["O", 0.512, 0.5568, 0.8395], ["Ba", 0.2034, 0.4759, 0.3774], ["Ca", 0.2155, 0.6799, 0.1544], ["O", 0.3073, 0.5508, 0.0617], ["O", 0.1678, 0.6113, 0.8683], ["Ba", 0.5201, 0.3882, 0.3712], ["Ba", 0.1091, 0.7859, 0.5303], ["Ba", 0.231, 0.0667, 0.0969], ["O", 0.7133, 0.375, 0.8141], ["O", 0.4035, 0.7791, 0.89], ["Ca", 0.546, 0.4075, 0.8991], ["O", 0.0425, 0.6088, 0.1267], ["Ba", 0.6064, 0.0705, 0.4956], ["Ba", 0.4936, 0.6003, 0.1409], ["O", 0.8347, 0.676, 0.8445], ["Ba", 0.4213, 0.2713, 0.6384], ["O", 0.4359, 0.1359, 0.0945], ["Ba", 0.7202, 0.3292, 0.1357], ["Ba", 0.8283, 0.8836, 0.4441], ["O", 0.0567, 0.3849, 0.7473], ["O", 0.9764, 0.9243, 0.9289], ["Ba", 0.4044, 0.1425, 0.3085], ["Ba", 0.2192, 0.8691, 0.8859], ["Ca", 0.228, 0.8615, 0.2932], ["Ba", 0.2071, 0.204, 0.8421], ["Ba", 0.978, 0.7192, 0.9713], ["Ba", 0.4472, 0.873, 0.0665], ["O", 0.5958, 0.3439, 0.5458], ["O", 0.4092, 0.2904, 0.8507], ["O", 0.0226, 0.0769, 0.1851], ["Ca", 0.497, 0.8435, 0.3411], ["Ba", 0.3654, 0.3219, 0.0828], ["O", 0.4788, 0.6943, 0.5835], ["O", 0.0708, 0.1521, 0.4789], ["Ba", 0.1614, 0.5339, 0.6866], ["O", 0.634, 0.9706, 0.9775], ["O", 0.0387, 0.873, 0.3656], ["O", 0.8442, 0.0699, 0.4209], ["O", 0.919, 0.8953, 0.6269], ["Ba", 0.7513, 0.6234, 0.2253], ["Ca", 0.9775, 0.1968, 0.0814], ["O", 0.1646, 0.6689, 0.3381], ["O", 0.6111, 0.7313, 0.0629], ["O", 0.5719, 0.6788, 0.336], ["Ca", 0.8195, 0.1154, 0.2559], ["O", 0.5838, 0.142, 0.6828], ["O", 0.187, 0.8928, 0.6864], ["Ca", 0.7086, 0.863, 0.1235], ["Ca", 0.6841, 0.2754, 0.676], ["Ca", 0.609, 0.0768, 0.1319], ["O", 0.2964, 0.0427, 0.8954], ["O", 0.3728, 0.7605, 0.2176], ["O", 0.5474, 0.4128, 0.0782]]}, "run_times": ["r²SCAN and HSE06 on the channel's crystal in our DFT code (4 atoms): 11 s on 16 vCPUs (Intel Xeon).", "melt and quench of the insulator on the channel with PET-MAD, 10 runs (277 atoms): 812 to 1,783 s each on 16 vCPUs (AMD EPYC).", "r²SCAN relaxation of the stack in our DFT code, 10 runs (367 atoms): 680 to 2,554 s each on 16 vCPUs (Intel Xeon).", "melt, quench and vibrations of the glass with PET-MAD, on its energy's gradient, 6 runs (96 atoms): 2,388 to 3,480 s each on 4 vCPUs (AMD EPYC).", "r²SCAN relaxation of the glass in our DFT code, 6 runs (96 atoms): 109 to 918 s each on 16 vCPUs (AMD EPYC, Intel Xeon).", "levels of the glass in our DFT code, once with HSE06 and twice with dielectric-dependent PBE0, 6 runs (96 atoms): 302 to 595 s each on 16 vCPUs (AMD EPYC, Intel Xeon)."]}